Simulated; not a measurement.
{"formula": "Ba2AlGeP", "space_group": "P2_1/m", "property": "dielectric response", "method": {"name": "r²SCAN perturbation theory for the field, and r²SCAN+rVV10 finite displacements for the vibrations, at 0 K", "program": "dft", "known_error": "In our tests against measurements, in r²SCAN, electronic permittivities of main-group and closed-shell compounds were typically 4% too high (65 crystals), and static ones from 20 to 40 were 16% off (20, mostly measured at room temperature)."}, "notes": ["In our tests on crystals that have gaps under 1.5 eV and no Pb or Bi, the electronic permittivity was up to 40% off.", "The indices and the reflectance, at normal incidence, hold well below the gap and above the vibrations, and the polarisability is by Clausius and Mossotti's relation. A single permittivity is a mean over directions, and the single index and the reflectance follow from the mean electronic permittivity. The principal indices are listed lowest first, and the birefringence is their spread.", "Tensors have x along a and y in the plane of a and b, and a Born tensor is that of the atom at its site's listed position, with a row for each direction of the field. An element's sites are numbered in the structure's order.", "The listed frequencies are harmonic, at Γ and transverse, with each degenerate set given once. Stability away from Γ wasn't calculated."], "caution": "Some of these results are doubtful; see the notes after them.", "values": {"static_permittivity": 23.4, "electronic_permittivity": 13.6, "ionic_permittivity": 9.84, "refractive_index": 3.68, "principal_refractive_indices": [3.189, 3.467, 4.301], "birefringence": 1.112, "reflectance_below_the_gap": 0.328, "electronic_polarisability_Å3_per_formula_unit": 31.2, "static_permittivity_tensor": [[19.9, 0, 0.8], [0, 28.2, 0], [0.8, 0, 22.0]], "electronic_permittivity_tensor": [[10.8, 0, 0.9], [0, 18.5, 0], [0.9, 0, 11.4]], "born_charges_e": [{"site": "Ba1", "mean": 2.37, "tensor": [[2.13, 0, 0.01], [0, 2.37, 0], [-0.07, 0, 2.61]]}, {"site": "Ba2", "mean": 2.79, "tensor": [[2.83, 0, -0.09], [0, 2.31, 0], [0.19, 0, 3.22]]}, {"site": "Al", "mean": 1.93, "tensor": [[1.22, 0, 0.58], [0, 4.16, 0], [0.6, 0, 0.42]]}, {"site": "Ge", "mean": -3.47, "tensor": [[-2.14, 0, 0.11], [0, -5.53, 0], [0.03, 0, -2.75]]}, {"site": "P", "mean": -3.62, "tensor": [[-4.04, 0, -0.61], [0, -3.31, 0], [-0.76, 0, -3.5]]}], "infrared_active_frequencies_cm-1": [58, 74, 83, 90, 101, 122, 188, 194, 217, 232, 268, 447], "permittivity_that_each_adds": [1.13, 0.13, 2.35, 0.74, 1.45, 0.32, 0.11, 0.76, 0.73, 0.24, 1.62, 0.27], "other_optical_frequencies_cm-1": [50, 54, 60, 71, 77, 83, 90, 94, 117, 194, 196, 215, 234, 274, 453], "highest_polar_longitudinal_frequency_cm-1": 463}, "structure": {"cell": {"a": 7.861, "b": 4.367, "c": 9.883, "beta": 107.35}, "sites": [["Ba", "2e", 0.1892, 0.25, 0.4061], ["Ba", "2e", 0.2298, 0.25, 0.9568], ["Al", "2e", 0.5168, 0.25, 0.7373], ["Ge", "2e", 0.6591, 0.25, 0.2999], ["P", "2e", 0.8207, 0.25, 0.8242]], "relaxed_in": "r²SCAN+rVV10", "starting_structure": "a calculated one from the Alexandria database"}, "ground_state": {"method": "r²SCAN+rVV10", "program": "dft", "energy_above_hull_meV_per_atom": 50, "magnetic_order": "none"}, "notes_on_the_results": {"notes": ["The least direct gap is only 0.57 eV in r²SCAN+rVV10, whose gaps are usually too narrow, so the electronic permittivity and the figures that grow with it may be too large. In our tests r²SCAN's ε∞ was 7% above measurement in GaAs, but 29% in Cu₂O, whose band edge has d states.", "Of the 9.84 that the ions add to the mean permittivity, 2.35 comes from the vibration at 83 cm⁻¹ (kinetic energy 69% Ge and 30% Ba), 1.62 from that at 268 cm⁻¹ (74% Al and 25% Ge) and 1.45 from that at 101 cm⁻¹ (48% Ge and 47% Ba). The lowest vibration that adds 0.1 or more is at 58 cm⁻¹ (85% Ba and 12% Ge), and adds 1.13. The polar vibrations' mean frequency, weighted by what each adds and taken over inverse squares, is 98 cm⁻¹.", "The lowest optical vibration's kinetic energy is 82% Ba, and the highest one's 60% Al and 39% P.", "The structure's symmetry forbids piezoelectricity.", "The remaining notes are on the crystal's structure and ground state.", "In r²SCAN+rVV10, a gap as narrow as this crystal's is often half the real one, or less."]}, "run_times": {"this_property": ["r²SCAN+rVV10 finite-difference Γ-point phonons with their ground state (10 atoms, 120 k-points): 3.5 min on 16 vCPUs (Intel Xeon).", "r²SCAN DFPT permittivity and Born charges with their ground state (10 atoms, 120 k-points, 320-point k-mesh for the density and further k-points of its own for the field's response): 2.1 min on 16 vCPUs (AMD EPYC).", "Together these used 89 vCPU-minutes."]}}